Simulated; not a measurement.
{"formula": "LaCu6Ga4", "space_group": "P-6m2", "property": "Bader charges", "method": {"name": "r²SCAN, with Bader's analysis of the density", "program": "our DFT code", "known_error": "In our tests on over 100 crystals, our DFT code's and VASP's mean charges of an element differed by 0.01 e in the median, and by about 0.3 e at most, in perchlorates, where our DFT code's match a calculation with all the electrons."}, "notes": ["Sites are numbered by element in the order of the structure's list, and are given only where an element's atoms differ by 0.05 e or more.", "A Bader charge is not an oxidation state: in a salt it's usually smaller, and in an alloy it also counts how the atoms share the space.", "Our own script averages the atoms' charges, and gives any maximum of the density on a bond between two like atoms of a non-metal or metalloid to those atoms.", "Electrons between the atoms, as in an electride, count as an atom's unless the density has a maximum there."], "values": {"mean_charges_e": {"La": 1.48, "Cu": -0.21, "Ga": -0.06}, "charges_of_unlike_sites_e": {"Cu1": -0.18, "Cu2": -0.24, "Ga1": 0.06, "Ga2": -0.09}, "mean_basin_volumes_Å3": {"La": 21.4, "Cu": 14.1, "Ga": 15.4}}, "structure": {"cell": {"a": 6.893, "c": 4.079}, "sites": [["La", "1a", 0, 0, 0], ["Cu", "3j", 0.5405, 0.4595, 0], ["Cu", "3k", 0.2112, 0.7888, 0.5], ["Ga", "1c", "1/3", "2/3", 0], ["Ga", "3k", 0.8005, 0.1995, 0.5]], "relaxed_in": "r²SCAN", "starting_structure": "a calculated one from the Alexandria database"}, "ground_state": {"method": "r²SCAN", "program": "our DFT code", "energy_above_hull_meV_per_atom": 73, "magnetic_order": "none"}, "run_times": {"this_property": ["Our DFT code, r²SCAN single point with Bader charges (11 atoms, 588 k-points): 65 s on 4 vCPUs (Intel Xeon)."]}}